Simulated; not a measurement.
{"property": "binding energies and charge levels of a defect pair", "host": "rhombohedral LaAlO₃", "formula": "LaAlO3", "space_group": "R-3c", "defect": "N on a site of O next to N on a site of O", "symbol": "N_O–N_O", "method": "The defects' values and the gaps are calculated by DFT, and not measured. The main ones are the hybrid HSE06's, with PBE0's and r²SCAN's beside them where those were obtained. The program is the DFT code (and for some runs version 0.2.0), a plane-wave PAW code, at 420 eV, with one mean-value k-point in each supercell. In every functional the cell is held at r²SCAN's lattice, and the host's sites and the distances between them are r²SCAN's. At each charge r²SCAN relaxed many starts in the small cell (sites, bonds made or broken, spins and random moves), and the best of those in the main cell. HSE06 then relaxed the best few at the charges that might be stable, with further starts where a carrier might settle on one atom. PBE0, whose gap is wider, relaxed HSE06's lowest states again. Charged cells have Kumagai and Oba's correction (Phys. Rev. B 89, 195205), by our own code, with the static permittivity. Band edges are the perfect crystal's in the same functional, a hybrid's from a coarse mesh plus r²SCAN's change to a fine one, and they aren't shifted to the measured gap. A hybrid's band edges have the atoms where its own relaxed perfect supercell has them. As a check of the size, r²SCAN's lowest structures were relaxed again in the large cell. There is no spin–orbit coupling, dispersion term or vibrational energy. Each run's spin is collinear and fixed. Open shells with no net spin were tried only on dangling bonds in a covalent crystal, or where some moments had turned over by themselves. Holes on separate anions were mostly tried only with parallel spins, so their net spin is undecided.", "known_error": "Against 60 measured levels of pairs, most of them in Si and none a deep one in an oxide, this method's HSE06 missed by 0.09 eV on average and by at most 0.42, so close levels or spins may be in the wrong order, and 14 of the 60 came out metastable or at or beyond a band's edge. Against 18 measured binding energies HSE06 missed by 0.21 eV on average and by at most 0.74, nearly always binding too strongly. Other functionals' values weren't checked against measurements. Levels in wide-gap oxides and nitrides are probably less sure, since they move with the share of exact exchange. The large cell moved about 95% of r²SCAN's levels and bindings by 0.09 eV or less, though it tends to move a layered host's further. Searching 61 defects again, with three times the random moves, found a lower state in HSE06 for 5 of them, by 0.2 to 0.5 eV, and at 7 of 183 stable charges.", "definitions": "The two parts are nearest neighbours of their kinds of site, and an interstitial lies beside its partner or on an atom beside it. A binding energy is the separate parts' energy less the pair's, so it's positive where they attract. At a fixed charge the parts share it in the cheapest way that their counted states allow, which may leave a hole (h⁺) or an electron (e⁻) to the crystal. At a given Fermi level each has its own stable charge, and electrons come and go at that level. A neutral defect is the lowest of its neutral state and its charged ones with their carriers given to the crystal, at the band's edge or self-trapped. Each charge has the lowest sites, shape and spin that were found for it, so a level may join states on unlike sites. Levels are thermodynamic. Stable charges, structures and unlabelled values are HSE06's. A level at or just beyond an edge is of a localised state, and may lie inside the real gap, above all where HSE06's is too narrow. Another functional's values are for the same charges, from its own valence band, and may lie outside its own gap. They're left out where no such state was obtained in it, or its lowest isn't counted. A state isn't counted if a carrier has over 30% of its weight spread on the far half of the atoms, so shallow, hydrogen-like levels are missing, and such a donor or acceptor shows as charged across the gap. Nor is one in which the host breaks down at an extreme charge, by joining its anions with more holes than the parts bring or by further atoms leaving their sites, though most that have a milder charge's shape do count, as do most pairs with v_O at +2. Such states weren't searched in full. Where a note says that a state is so much lower as another defect, with its parts further apart or in a distorted cell, that is before any charge correction. A state's energy is its cell's less the perfect cell's, with its electrons exchanged at the valence band's top and no reservoir for its atoms. Its nearest atoms are in Å from its middle. An atom's moment is the spin in its share of the cell, which can be a neighbour's dangling bond's. A small v is a vacancy.", "notes_with_values_in_HSE06_unless_they_name_another_method": ["Some of these results are doubtful; see the notes after them."], "band_gap_eV": {"HSE06": 5.46, "PBE0": 6.2, "r2SCAN": 4.4}, "binding_energies": {"at_fixed_charge": [{"reaction": "N_O(+2) + N_O(+2) → N_O–N_O(+4)", "binding_eV": {"HSE06": 3.39, "PBE0": 3.39, "r2SCAN": 3.56, "r2SCAN_in_the_large_cell": 3.58}}, {"reaction": "N_O(0) + N_O(+3) → N_O–N_O(+3)", "binding_eV": {"HSE06": 3.58, "PBE0": 3.59, "r2SCAN": 3.73, "r2SCAN_in_the_large_cell": 3.7}}, {"reaction": "N_O(0) + N_O(+2) → N_O–N_O(+2)", "binding_eV": {"HSE06": 3.19, "PBE0": 3.2, "r2SCAN": 3.15, "r2SCAN_in_the_large_cell": 3.16}}, {"reaction": "N_O(0) + N_O(+1) → N_O–N_O(+1)", "binding_eV": {"HSE06": 2.28, "PBE0": 2.28, "r2SCAN": 1.86, "r2SCAN_in_the_large_cell": 1.91}}, {"reaction": "N_O(0) + N_O(0) → N_O–N_O(0)", "binding_eV": {"HSE06": 1.07, "PBE0": 1.05, "r2SCAN": 0.83, "r2SCAN_in_the_large_cell": 0.86}}, {"reaction": "N_O(-1) + N_O(-1) → N_O–N_O(-2)", "binding_eV": {"HSE06": -0.2, "PBE0": -0.2, "r2SCAN": -0.19, "r2SCAN_in_the_large_cell": -0.17}}], "by_fermi_level_in_HSE06": [{"fermi_level": "the valence band's top", "reaction": "N_O(+4) + N_O(+4) + 4 e⁻ → N_O–N_O(+4)", "binding_eV": {"HSE06": -0.3}}, {"fermi_level": "mid-gap", "reaction": "N_O(-1) + N_O(-1) → N_O–N_O(-2)", "binding_eV": {"HSE06": -0.2}}, {"fermi_level": "the conduction band's bottom", "reaction": "N_O(-1) + N_O(-1) → N_O–N_O(-2)", "binding_eV": {"HSE06": -0.2}}], "between_neutral_defects_in_HSE06": {"binding_eV": {"HSE06": 1.07}, "with_their_carriers_in_the_crystal": []}, "further_apart_in_r2SCAN": {"charge": -2, "about": "Some pairings beyond nearest neighbours, on the nearest pair's kinds of site, each relaxed once at its spin, with no search. A negative energy means that it's bound more strongly.", "pairings": [{"sites_apart_Å": 3.57, "energy_above_the_nearest_pair_eV": {"r2SCAN": -0.09}}, {"sites_apart_Å": 4.03, "energy_above_the_nearest_pair_eV": {"r2SCAN": -0.12}}, {"sites_apart_Å": 4.56, "energy_above_the_nearest_pair_eV": {"r2SCAN": -0.06}}, {"sites_apart_Å": 4.74, "energy_above_the_nearest_pair_eV": {"r2SCAN": -0.08}}, {"sites_apart_Å": 4.93, "energy_above_the_nearest_pair_eV": {"r2SCAN": -0.08}}, {"sites_apart_Å": 5.36, "energy_above_the_nearest_pair_eV": {"r2SCAN": -0.07}}, {"sites_apart_Å": 5.37, "energy_above_the_nearest_pair_eV": {"r2SCAN": -0.07}}, {"sites_apart_Å": 5.37, "energy_above_the_nearest_pair_eV": {"r2SCAN": -0.05}}]}}, "stable_charges_in_HSE06": [4, 3, 2, 1, 0, -2], "charge_transition_levels": [{"transition": "(+4/+3)", "above_valence_band_eV": {"HSE06": 1.1, "PBE0": 1.48, "r2SCAN": 0.34, "r2SCAN_in_the_large_cell": 0.41}, "below_conduction_band_in_HSE06_eV": 4.36}, {"transition": "(+3/+2)", "above_valence_band_eV": {"HSE06": 1.74, "PBE0": 2.11, "r2SCAN": 0.94, "r2SCAN_in_the_large_cell": 0.96}, "below_conduction_band_in_HSE06_eV": 3.72}, {"transition": "(+2/+1)", "above_valence_band_eV": {"HSE06": 2.29, "PBE0": 2.68, "r2SCAN": 1.55, "r2SCAN_in_the_large_cell": 1.57}, "below_conduction_band_in_HSE06_eV": 3.17}, {"transition": "(+1/0)", "above_valence_band_eV": {"HSE06": 2.48, "PBE0": 2.86, "r2SCAN": 1.65, "r2SCAN_in_the_large_cell": 1.67}, "below_conduction_band_in_HSE06_eV": 2.99}, {"transition": "(0/-2)", "above_valence_band_eV": {"HSE06": 2.58, "PBE0": 2.97, "r2SCAN": 1.77, "r2SCAN_in_the_large_cell": 1.78}, "below_conduction_band_in_HSE06_eV": 2.88}], "levels_of_metastable_charges_between": [{"transition": "(0/-1)", "above_valence_band_eV": {"HSE06": 2.71, "r2SCAN": 1.75}, "below_conduction_band_in_HSE06_eV": 2.76}, {"transition": "(-1/-2)", "above_valence_band_eV": {"HSE06": 2.45, "r2SCAN": 1.8}, "below_conduction_band_in_HSE06_eV": 3.01}], "parts_alone": {"N_O": {"stable_charges_in_HSE06": [4, 3, 0, -1], "charge_transition_levels": [{"transition": "(+4/+3)", "above_valence_band_eV": {"HSE06": 0.5, "PBE0": 0.88, "r2SCAN": 0.05}, "below_conduction_band_in_HSE06_eV": 4.97}, {"transition": "(+3/0)", "above_valence_band_eV": {"HSE06": 1.33, "PBE0": 1.71, "r2SCAN": 0.42, "r2SCAN_in_the_large_cell": 0.46}, "below_conduction_band_in_HSE06_eV": 4.13}, {"transition": "(0/-1)", "above_valence_band_eV": {"HSE06": 1.95, "PBE0": 2.34, "r2SCAN": 1.26, "r2SCAN_in_the_large_cell": 1.26}, "below_conduction_band_in_HSE06_eV": 3.52}], "levels_of_metastable_charges_between": [{"transition": "(+3/+2)", "above_valence_band_eV": {"HSE06": 1.35, "PBE0": 1.72, "r2SCAN": 0.37, "r2SCAN_in_the_large_cell": 0.42}, "below_conduction_band_in_HSE06_eV": 4.12}, {"transition": "(+2/+1)", "above_valence_band_eV": {"HSE06": 1.39, "PBE0": 1.76, "r2SCAN": 0.25, "r2SCAN_in_the_large_cell": 0.31}, "below_conduction_band_in_HSE06_eV": 4.08}, {"transition": "(+1/0)", "above_valence_band_eV": {"HSE06": 1.26, "PBE0": 1.64, "r2SCAN": 0.63, "r2SCAN_in_the_large_cell": 0.63}, "below_conduction_band_in_HSE06_eV": 4.21}]}}, "states": [{"method": "HSE06", "charge": 6, "stable_for_fermi_levels_eV": null, "net_spin_μB": 0, "structure": "One O lies between the sites, with 2 N at 1.36 to 2.09 Å, 1 Al at 1.78 Å and 2 La at 2.59 to 2.82 Å. One N lies between the sites, with 1 N at 1.25 Å, 1 O at 1.31 Å and 2 La at 2.38 to 2.48 Å. One N lies on a 6-fold site of O, with 1 N at 1.25 Å, 1 O at 1.36 Å, 1 Al at 2.15 Å and 3 La at 2.75 to 3.10 Å. A 6-fold site of O is empty, 2.06 Å from the O, 2.32 Å from the N and 2.61 Å from the N. A 6-fold site of O is empty, 1.35 Å from the O, 3.36 Å from the N and 2.66 Å from the N. The two empty sites are 2.68 Å apart. Of the host's other atoms, these have drawn together: La–O from 2.85 to 2.29 Å.", "energy_eV": {"HSE06": 364.668}, "of_which_Kumagai_Oba_correction_eV": 2.507}, {"method": "HSE06", "charge": 5, "stable_for_fermi_levels_eV": null, "net_spin_μB": 1, "structure": "One O lies between the sites, with 2 N at 1.48 to 2.19 Å, 1 Al at 1.80 Å and 2 La at 2.56 to 2.66 Å. One N lies between the sites, with 1 N at 1.32 Å, 1 O at 1.39 Å and 2 La at 2.38 to 2.39 Å. One N lies on a 6-fold site of O, with 1 N at 1.32 Å, 1 O at 1.48 Å, 2 Al at 2.12 to 2.24 Å and 2 La at 2.79 to 2.82 Å. A 6-fold site of O is empty, 2.22 Å from the O, 2.10 Å from the N and 2.57 Å from the N. A 6-fold site of O is empty, 1.03 Å from the O, 3.17 Å from the N and 2.50 Å from the N. The two empty sites are 2.68 Å apart. Of the host's other atoms, these have drawn together: La–O from 2.85 to 2.33 Å. Its largest moments, in μB, are 0.37 on N, 0.28 on N and 0.11 on O.", "energy_eV": {"HSE06": 365.39}, "of_which_Kumagai_Oba_correction_eV": 1.649}, {"method": "HSE06", "charge": 4, "stable_for_fermi_levels_eV": [0.0, 1.1], "net_spin_μB": 0, "structure": "One N lies 0.76 Å from a 6-fold site of O, with 1 N at 1.10 Å, 2 Al at 2.29 to 2.34 Å, 6 O at 2.37 to 2.95 Å and 2 La at 2.47 to 2.73 Å. One N lies 0.55 Å from a 6-fold site of O, with 1 N at 1.10 Å, 2 Al at 2.31 to 2.44 Å, 5 O at 2.36 to 2.82 Å and 2 La at 2.46 to 2.70 Å. A 6-fold site of O is empty, 2.97 Å from the N and 2.38 Å from the N. Those two atoms are 1.10 Å apart.", "energy_eV": {"HSE06": 364.31}, "of_which_Kumagai_Oba_correction_eV": 1.055, "nearest_atoms": ["N 0.82 -0.70 -0.66", "N 0.30 0.27 -0.62", "Al -0.93 2.14 2.45", "Al -1.22 -1.44 0.22", "O -2.02 -0.15 -0.70", "Al 1.95 0.56 -2.21", "O 0.07 -1.54 1.43", "O 1.92 2.05 -1.07", "La -1.11 2.24 -0.99", "O -2.34 2.58 1.29", "La 1.87 -2.92 -0.97", "O 1.62 -1.14 -2.95", "O 3.23 -0.20 -1.07", "O 0.32 1.14 -2.96", "O 0.28 2.51 1.09", "O -2.15 1.16 3.47", "O -0.83 -2.62 -0.99", "La -3.77 0.44 1.31", "O 0.43 1.20 3.33", "La 1.93 0.50 1.52", "O -2.56 -1.96 1.15", "La -0.99 -1.17 3.61", "O 2.89 -1.87 1.09", "La -0.96 -1.13 -3.19"], "next_state_found": {"method": "HSE06", "higher_by_eV": {"HSE06": 0.13}, "net_spin_μB": 0, "structure": "One N lies 0.37 Å from a 6-fold site of O, with 1 N at 1.11 Å, 2 Al at 2.00 to 2.56 Å, 3 O at 2.39 to 2.58 Å and 2 La at 2.73 to 2.81 Å. One N lies between the sites, with 1 N at 1.11 Å, 1 Al at 2.06 Å, 3 O at 2.32 to 2.56 Å and 2 La at 2.54 to 2.59 Å. A 6-fold site of O is empty, 2.67 Å from the N and 1.56 Å from the N. Those two atoms are 1.11 Å apart."}}, {"method": "HSE06", "charge": 3, "stable_for_fermi_levels_eV": [1.1, 1.74], "net_spin_μB": 1, "structure": "One N lies on a 6-fold site of O, with 1 N at 1.17 Å, 2 Al at 2.01 to 2.37 Å, 2 O at 2.57 to 2.61 Å and 3 La at 2.71 to 2.92 Å. One N lies between the sites, with 1 N at 1.17 Å, 1 Al at 1.91 Å, 2 O at 2.36 to 2.44 Å and 2 La at 2.52 to 2.58 Å. A 6-fold site of O is empty, 2.72 Å from the N and 1.56 Å from the N. Those two atoms are 1.17 Å apart. Its largest moments, in μB, are 0.43 on N and 0.36 on N.", "energy_eV": {"HSE06": 365.411}, "of_which_Kumagai_Oba_correction_eV": 0.625, "nearest_atoms": ["N 0.05 0.77 -1.04", "N -0.04 0.06 -0.12", "Al 1.83 -0.27 0.13", "Al -1.44 1.43 -2.23", "Al -1.40 -1.83 2.36", "O 1.29 -1.72 -0.93", "O 1.63 1.23 1.23", "O 0.23 -2.28 3.18", "O -1.32 -0.16 3.20", "La -1.49 1.54 1.31", "O -1.09 -0.19 -3.14", "La -1.43 -1.87 -1.12", "O -1.08 -3.18 1.12", "O -1.44 2.91 -1.07", "O -2.57 0.49 -1.03", "O -2.64 -1.09 1.17", "O 2.60 -1.24 1.32", "O -0.09 2.27 -3.26", "La 1.50 3.05 -1.05", "La 1.46 -0.15 3.45", "La 1.46 -0.22 -3.32", "O 2.95 0.43 -0.98", "La 1.43 -3.41 1.17", "O -0.01 3.49 1.13", "O 2.62 1.97 -3.15"], "next_state_found": {"method": "HSE06", "higher_by_eV": {"HSE06": 0.03}, "net_spin_μB": 1, "structure": "One N lies on a 6-fold site of O, with 1 N at 1.17 Å, 2 Al at 2.01 to 2.37 Å, 2 O at 2.58 to 2.60 Å and 2 La at 2.69 to 2.86 Å. One N lies 0.95 Å from a 6-fold site of O, with 1 N at 1.17 Å, 1 Al at 1.91 Å, 2 O at 2.36 to 2.45 Å and 2 La at 2.52 to 2.57 Å. A 6-fold site of O is empty, 2.89 Å from the N and 1.74 Å from the N. Those two atoms are 1.17 Å apart. Its largest moments, in μB, are 0.43 on N and 0.36 on N."}}, {"method": "HSE06", "charge": 2, "stable_for_fermi_levels_eV": [1.74, 2.29], "net_spin_μB": 2, "structure": "One N lies 0.37 Å from a 6-fold site of O, with 1 N at 1.27 Å, 2 Al at 2.07 to 2.14 Å, 3 O at 2.62 to 2.68 Å and 3 La at 2.69 to 2.83 Å. One N lies between the sites, with 1 N at 1.27 Å, 1 Al at 1.92 Å and 2 La at 2.41 to 2.47 Å. A 6-fold site of O is empty, 2.34 Å from the N and 1.10 Å from the N. Those two atoms are 1.27 Å apart. Its largest moments, in μB, are 0.81 on N and 0.80 on N.", "energy_eV": {"HSE06": 367.149}, "of_which_Kumagai_Oba_correction_eV": 0.277, "nearest_atoms": ["N 0.06 0.71 -0.97", "N -0.11 -0.04 0.04", "Al 1.80 -0.06 -0.16", "Al -1.34 -1.64 2.10", "Al -1.32 1.54 -2.37", "La -1.38 1.73 1.06", "La -1.30 -1.69 -1.37", "O 0.27 -2.10 2.95", "O 1.41 -1.59 -1.23", "O -1.01 -3.01 0.86", "O -1.33 -0.02 3.03", "O 1.77 1.51 0.92", "O -2.54 0.61 -1.30", "O 2.67 -1.00 1.04", "O -2.65 -0.94 0.97", "La 1.51 0.02 3.19", "O -1.03 -0.02 -3.43", "O -1.41 3.06 -1.24", "La 1.50 3.13 -1.23", "O 0.09 2.39 -3.31", "O 2.96 0.58 -1.29", "La 1.49 -3.21 0.92", "La 1.49 -0.05 -3.50"], "next_state_found": {"method": "HSE06", "higher_by_eV": {"HSE06": 0.02}, "net_spin_μB": 2, "structure": "One N lies on a 6-fold site of O, with 1 N at 1.27 Å, 2 Al at 2.08 to 2.12 Å, 3 O at 2.63 to 2.69 Å and 3 La at 2.72 to 2.82 Å. One N lies between the sites, with 1 N at 1.27 Å, 1 Al at 1.92 Å and 2 La at 2.41 to 2.47 Å. A 6-fold site of O is empty, 2.54 Å from the N and 1.31 Å from the N. Those two atoms are 1.27 Å apart. Its largest moments, in μB, are 0.81 on N and 0.80 on N."}}, {"method": "HSE06", "charge": 1, "stable_for_fermi_levels_eV": [2.29, 2.48], "net_spin_μB": 1, "structure": "One N lies on a 6-fold site of O, with 1 N at 1.39 Å, 2 Al at 1.97 to 2.06 Å and 3 La at 2.67 to 2.78 Å. One N lies between the sites, with 1 N at 1.39 Å, 1 Al at 1.85 Å and 2 La at 2.34 to 2.43 Å. A 6-fold site of O is empty, 2.40 Å from the N and 1.04 Å from the N. Those two atoms are 1.39 Å apart. Its largest moments, in μB, are 0.45 on N and 0.37 on N.", "energy_eV": {"HSE06": 369.44}, "of_which_Kumagai_Oba_correction_eV": 0.064, "nearest_atoms": ["N 0.10 0.73 -1.02", "N -0.12 -0.07 0.09", "Al 1.70 -0.04 -0.19", "Al -1.30 1.51 -2.31", "Al -1.37 -1.64 2.09", "La -1.40 1.67 0.98", "La -1.32 -1.64 -1.34", "O 0.25 -2.11 2.93", "O 1.43 -1.61 -1.27", "O -1.05 -3.00 0.86", "O -1.35 -0.03 3.03", "O 1.77 1.55 0.92", "O 2.64 -0.98 1.02", "O -2.57 0.60 -1.27", "La 1.46 3.08 -1.22", "La 1.48 0.02 3.15", "O -2.75 -0.96 1.02", "O -1.07 -0.02 -3.43", "O -1.46 3.09 -1.25", "O 0.05 2.39 -3.33", "La 1.46 -0.06 -3.45", "La 1.46 -3.17 0.91", "O 3.01 0.56 -1.25"], "next_state_found": {"method": "HSE06", "higher_by_eV": {"HSE06": 0.04}, "net_spin_μB": 1, "structure": "One N lies on a 6-fold site of O, with 1 N at 1.39 Å, 2 Al at 1.97 to 2.05 Å and 3 La at 2.70 to 2.76 Å. One N lies between the sites, with 1 N at 1.39 Å, 1 Al at 1.85 Å and 2 La at 2.34 to 2.42 Å. A 6-fold site of O is empty, 2.58 Å from the N and 1.24 Å from the N. Those two atoms are 1.39 Å apart. Its largest moments, in μB, are 0.45 on N and 0.36 on N."}}, {"method": "HSE06", "charge": 0, "stable_for_fermi_levels_eV": [2.48, 2.58], "net_spin_μB": 0, "structure": "One N lies 0.47 Å from a 6-fold site of O, with 1 N at 1.62 Å, 2 Al at 1.89 to 2.09 Å and 3 La at 2.48 to 2.80 Å. One N lies 0.64 Å from a 6-fold site of O, with 1 N at 1.62 Å, 2 Al at 1.86 to 2.38 Å and 3 La at 2.33 to 3.11 Å. Those two atoms are 1.62 Å apart.", "energy_eV": {"HSE06": 371.916}, "of_which_Kumagai_Oba_correction_eV": 0, "nearest_atoms": ["N 0.06 0.47 -0.66", "N -0.06 -0.47 0.66", "Al 1.68 -0.21 0.06", "Al -1.25 1.30 -2.05", "La -1.27 1.45 1.20", "Al -1.29 -1.75 2.24", "La -1.17 -1.74 -1.05", "O 1.49 -1.81 -1.05", "O -2.59 0.43 -1.08", "O 1.85 1.40 1.17", "La 1.48 2.86 -0.95", "O -2.73 -1.15 1.22", "O -1.02 -0.20 -3.22", "O -1.42 2.90 -1.01", "O 0.14 2.17 -3.02", "O 2.96 0.41 -1.06", "O 2.75 -1.15 1.20", "O -1.37 -0.20 3.31", "O -1.01 -3.24 1.12", "La 1.49 -0.24 -3.20", "La 1.50 -0.14 3.32", "O 0.29 -2.27 3.17", "La 1.50 -3.32 1.12"], "next_state_found": {"method": "HSE06", "higher_by_eV": {"HSE06": 0.07}, "net_spin_μB": 0, "structure": "One N lies 0.71 Å from a 6-fold site of O, with 1 N at 1.61 Å, 1 Al at 1.85 Å and 2 La at 2.31 to 2.37 Å. One N lies 0.45 Å from a 6-fold site of O, with 1 N at 1.61 Å, 2 Al at 1.90 to 2.07 Å and 4 La at 2.55 to 2.90 Å. Those two atoms are 1.61 Å apart."}}, {"method": "HSE06", "charge": -1, "stable_for_fermi_levels_eV": null, "net_spin_μB": 1, "structure": "One N lies on a 6-fold site of O, with 2 Al at 1.91 to 1.94 Å and 4 La at 2.52 to 2.77 Å. One N lies on a 6-fold site of O, with 2 Al at 1.91 to 1.95 Å and 3 La at 2.49 to 2.66 Å. Those two atoms are 2.58 Å apart. Its largest moments, in μB, are 0.46 on N and 0.41 on N.", "energy_eV": {"HSE06": 374.622}, "of_which_Kumagai_Oba_correction_eV": 0.063}, {"method": "HSE06", "charge": -2, "stable_for_fermi_levels_eV": [2.58, 5.46], "net_spin_μB": 0, "structure": "One N lies on a 6-fold site of O, with 2 Al at 1.89 to 1.91 Å and 4 La at 2.41 to 2.78 Å. One N lies on a 6-fold site of O, with 2 Al at 1.89 to 1.91 Å and 4 La at 2.46 to 2.72 Å. Those two atoms are 2.80 Å apart.", "energy_eV": {"HSE06": 377.075}, "of_which_Kumagai_Oba_correction_eV": 0.254, "nearest_atoms": ["N -0.74 0.33 1.14", "N 0.74 -0.33 -1.14", "Al 2.15 0.34 -2.20", "Al -0.54 1.89 2.19", "Al -0.54 -1.19 -0.01", "La -3.15 0.34 1.09", "La -0.50 1.80 -1.04", "La -0.52 -1.16 3.20", "La -0.48 -1.19 -3.21", "La 2.04 0.32 1.02", "O 2.04 -1.19 -3.36", "La 2.10 -2.68 -1.10", "O 0.73 1.02 3.34", "O -0.39 -2.81 -1.08", "O -1.99 1.35 3.35", "O 3.46 -0.58 -1.13", "O -1.81 -2.21 1.07", "O 0.95 1.31 -3.35", "O 0.89 -1.92 1.10", "O 0.93 2.55 1.10", "O -1.80 2.90 1.12", "O 2.37 1.93 -1.11", "O -2.04 -0.65 -1.12", "O -3.02 -1.19 3.26", "O -1.76 0.95 -3.27"]}], "search": {"charges_tried": [-4, -3, -2, -1, 0, 1, 2, 3, 4, 5, 6, 7, 8], "r2SCAN_relaxations_in_the_small_cell": 661, "r2SCAN_relaxations_in_the_main_cell": 70, "HSE06_relaxations": 30}, "host_crystal": {"lattice": "relaxed in r²SCAN", "primitive_cell_Å": ["-2.6840 1.5496 4.3700", "-2.6840 -1.5496 -4.3700", "0.0000 -3.0992 4.3700"], "atoms_Å": ["La -2.6840 -1.5496 -1.0925", "La -2.6840 -1.5496 5.4625", "Al 0.0000 0.0000 0.0000", "Al -2.6840 -1.5496 2.1850", "O -2.8458 0.0000 3.2775", "O -2.5221 -3.0992 1.0925", "O -3.9450 -2.4646 3.2775", "O -1.4229 -0.6346 1.0925", "O -1.2610 -2.1842 3.2775", "O -4.1069 -0.9150 1.0925"], "static_permittivity_in_r2SCAN_xx_yy_zz": [25.7, 25.7, 28.8], "supercells": {"small": {"atoms": 80, "nearest_image_Å": 10.7}, "main": {"atoms": 160, "nearest_image_Å": 13.1, "matrix": [[-1, 1, -1], [-1, 1, 3], [3, 1, -1]], "k_point": [0.23, -0.23, -0.25]}, "large": {"atoms": 330, "nearest_image_Å": 16.1}}}, "notes_on_the_results": {"notes_with_values_in_HSE06_unless_they_name_another_method": ["N_O(+4) was, in HSE06, 0.27 eV lower in a cell that had distorted as a whole, which isn't counted.", "N_O(+2) has more of the host's atoms off their sites than at -1, so its further carriers may be held by the rearranged host as much as by the defect.", "N_O(+1) has another spin within 0.1 eV, so its spin is undecided."]}, "run_times": ["search of many r²SCAN relaxations, four at a time, in the small cell, 14 runs (80 atoms): 341 to 3,220 s each on 16 vCPUs (AMD EPYC, Intel Xeon).", "r²SCAN relaxation, in the main cell, 79 runs: 45 to 465 s each on 8 vCPUs (AMD EPYC, Intel Xeon).", "HSE06 band edges, in the primitive cell (10 atoms): 12 s on 32 vCPUs (AMD EPYC).", "r²SCAN band edges, in the primitive cell, 2 runs (10 atoms): 6 to 11 s each on 32 vCPUs (AMD EPYC).", "HSE06 relaxation, in the main cell, 31 runs: 6 to 21 s each on one H100.", "HSE06 relaxation, in the main cell, which ended unfinished: 30 s on one H100.", "r²SCAN relaxation, in the large cell, 7 runs: 5 to 14 s each on one H100.", "PBE0 relaxation, in the main cell, 7 runs: 6 to 12 s each on one H100.", "PBE0 band edges, in the primitive cell (10 atoms): 12 s on 32 vCPUs (AMD EPYC).", "HSE06 band edges, in the primitive cell (10 atoms): 35 s on 16 vCPUs (Intel Xeon).", "PBE0 band edges, in the primitive cell (10 atoms): 26 s on 16 vCPUs (Intel Xeon)."]}